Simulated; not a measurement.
{"film": "amorphous In–Ga oxide (In:Ga = 1:5)", "defect": "an oxygen vacancy", "method": "Plane-wave PAW DFT in VASP 6.6.1, with the potentials In_d, Ga_d_GW, Zn, O and H, at 450 eV, in a periodic amorphous cell of about 72 metal atoms, made self-consistent at the one k-point (¼, ¼, ¼). Each run begins with a rough one in PBEsol, which in a charged cell gives a BRMIX warning, as it starts from neutral atoms. Every run is a single point at a structure that r²SCAN relaxed in our DFT code, in a cell that a learned potential had quenched. A defect's structure is a minimum from a search about one site. It needn't be the lowest there, nor its charge the stable one. The cell has one defect for about 100 O, and a uniform background cancels any charge. Its O are matched to the perfect film's by the least movement, which also names any vacant site, and a distance from the defect is from the nearest of that site and its H. r²SCAN and LAK are meta-GGAs, and HSE06 is a screened hybrid. A shift is a core electron's binding energy, as XPS sees it, less its element's mean in the perfect cell. An initial-state shift has no hole, and is that of the depth of r²SCAN's 1s level, for the metals too. A shift with the hole comes from the cost in total energy of taking an electron from one atom's O 1s, In 3d, Ga 2p or Zn 2p shell and out of the cell, while the valence electrons relax, without spin, and the atoms and the other core electrons are held. That cost less the 1s level's depth is set against its mean over eight O, or two atoms of that metal, drawn at random from the perfect cell, and the difference is added to the initial-state shift. A defect's cell is aligned with the perfect one on the levels of the half of the atoms that lie furthest from the defect. The atoms described are any hydroxyl's O, the nearest metal to any H on metal and, where electrons are trapped, the nearby metal or pair of metals whose spheres gain most s electrons in r²SCAN. Beside an H, those must also match the metals that hold the electrons in our DFT code. If that leaves no O or no metal, the most changed one is added, which is that within 4 Å whose 1s level the defect moves most, up or down. In, Ga and Zn count as bonded to O within 2.65, 2.35 and 2.5 Å, and to H within 2.45, 2.2 and 2.25, and H to O within 1.3.", "film's_making": "The film is modelled by 8 cubic, periodic and stoichiometric cells of 180 atoms, with no surface and no hydrogen of their own. A learned potential cooled each from a melt, at 10 K/ps from 1,900 to 700 K, at no pressure. r²SCAN relaxed the cells to zero pressure, though a cube keeps a shear stress of about 1 GPa, and aged them: it put a vacancy (neutral, and +2) or a proton at each O, or a hydride beside each metal atom, relaxed, undid that and relaxed again, and kept any form that was over 0.04 eV lower with no O–O or metal–metal bond. A wider search can still find lower ones. A sputtered or ALD film isn't made so, and its structure may differ.", "known_errors": "An initial-state shift can have the wrong sign beside a defect: in our first 450 or so defects, r²SCAN's hole added 0.4 to 1.0 eV at a hydroxyl, and took 0.3 to 1.0 eV from a metal with trapped electrons, 0.2 ± 0.1 from a hydride's metal and 0.1 ± 0.2 from an O beside a vacancy. Beside a charged defect that was alone, with no free carriers, the shifts would be roughly 0.2 eV higher for each positive charge and lower for each negative one, which can be 100% of them, and that isn't added. The few drawn atoms leave the zero of the shifts with a hole unsure by about 0.04 eV, or 8% of a shift of 0.5 eV. In five defects' cells, a cutoff of 600 eV or four k-points moved r²SCAN's shifts by at most 0.01 eV, or 2% of their mean size. Between gases, such shifts were within about 5% of those of PySCF with all electrons, though each metal had only two or three gases. No larger cell was tried, and no second code has repeated a film.", "lab_check": "Against hydroxyls' measured O 1s shifts in eight crystalline hydroxides and oxyhydroxides, r²SCAN's were 14% (0.16 eV) off on average, mostly too small, which passes our bar of 25%. LAK's and HSE06's were 12% off. In amorphous InGaZnO₄, ZnGa₂O₄ and ZnAl₂O₄, seven separations of O 1s from a metal's line, less the same in that metal's own oxide, were 92% (0.23 eV) off in r²SCAN, which misses that bar, though the sources themselves scatter by 0.1 to 0.3 eV. The shifts of metal–metal bonds in GaSe and InSe had the right sign and were 33% too small, but are too few for a test. No shift at a vacancy or a hydride was checked.", "series": "XPS shifts: oxygen vacancies in amorphous In–Ga oxide (In:Ga = 1:5)", "cell": {"name": "cell 6, site 110", "atoms_with_no_defect": "In12 Ga60 O108", "side_Å": 13.13, "film's_density_g/cm³": 5.5}, "charge": "+2", "metals_about_the_vacant_site_in_the_perfect_film": "InGa2", "atoms_within_4_Å_of_the_defect_or_described_below,_by_their_numbers_in_this_cell,_xyz_in_Å": "the vacant site: 0.00 0.00 0.00; O 82: 0.83 -2.31 -0.18; Ga 18: 0.14 -1.96 1.59; In 0: 1.88 -1.12 -1.53; O 98: -1.42 0.41 -2.35; O 84: -1.93 -1.83 -0.93; O 120: 1.69 -0.94 2.17; O 150: 1.25 0.45 -2.67; O 124: 0.62 2.38 1.95; O 95: -0.65 -0.94 2.98; O 141: -2.03 2.59 0.38; O 168: -2.99 -0.39 1.51; In 5: -1.54 2.46 -1.82; O 160: 0.44 3.39 -0.87; Ga 39: -2.96 -0.61 -1.89; O 118: 0.19 -2.03 -2.95; O 76: 3.51 -0.80 -0.20; Ga 38: -3.34 1.27 0.83; Ga 27: -0.97 -3.07 -1.82; Ga 23: -0.34 -0.17 -3.69; O 147: -1.34 -3.17 1.44; Ga 43: -1.18 2.87 2.12; Ga 21: 1.46 3.57 0.67; O 88: -3.69 0.86 -1.01; Ga 70: 3.31 -1.53 1.57; Ga 16: -2.26 -0.12 3.29", "about_this_form": ["The film doesn't go back once this defect is undone, so its changes include a lasting rearrangement."], "atoms": [{"line": "O 1s of atom 147", "is": "the most changed O within 4 Å", "neighbours_(and_how_many_O_each_metal_has)": "Ga at 1.86 Å (4 O), Ga at 1.91 Å (5 O), In at 2.14 Å (6 O)", "from_the_defect_Å": 3.73, "in_the_perfect_film": "Ga at 1.85 Å (5 O), Ga at 1.87 Å (4 O), In at 2.16 Å (5 O)", "moved_from_there_Å": 0.55, "initial-state_shift_in_r²SCAN_eV": -0.37, "of_which_the_change_from_the_perfect_film_eV": -0.6, "shift_with_the_hole_eV": {"r²SCAN": -0.43, "LAK": -0.42, "HSE06": -0.44}}, {"line": "In 3d of atom 0", "is": "the most changed metal within 4 Å", "neighbours": "O at 2.04, 2.09, 2.13, 2.13 and 2.39 Å; nearest metal Ga at 3.12 Å", "from_the_defect_Å": 2.67, "in_the_perfect_film": "O at 2.05, 2.11, 2.14, 2.14, 2.25 and 2.48 Å; nearest metal Ga at 3.11 Å", "moved_from_there_Å": 0.73, "initial-state_shift_in_r²SCAN_eV": 0.47, "of_which_the_change_from_the_perfect_film_eV": 0.44, "shift_with_the_hole_eV": {"r²SCAN": 0.43, "LAK": 0.42, "HSE06": 0.47}}], "other_atoms_within_4_Å": {"columns": "the atom (and its neighbours), its distance from the defect in Å, its initial-state shift in r²SCAN, and the change in that from the perfect film, in eV", "rows": ["O 82 (InGa2, was InGa3) 2.46 0.63 0.40", "Ga 18 (5 O) 2.53 0.21 0.05", "O 98 (InGa2) 2.77 -0.46 -0.27", "O 84 (InGa2) 2.82 -0.06 -0.31", "O 120 (Ga3) 2.90 -0.40 -0.57", "O 150 (InGa2) 2.98 0.07 -0.12", "O 124 (Ga3) 3.14 0.58 -0.18", "O 95 (Ga3) 3.19 -0.51 -0.46", "O 141 (In2Ga2) 3.32 0.35 -0.53", "O 168 (InGa2) 3.37 -0.45 -0.11", "In 5 (6 O) 3.43 -0.13 -0.30", "O 160 (InGa2, was Ga2) 3.53 -0.01 -0.20", "Ga 39 (5 O) 3.57 -0.11 -0.35", "O 118 (InGa3) 3.59 0.81 0.22", "O 76 (InGa2) 3.61 0.35 0.14", "Ga 38 (5 O) 3.67 -0.05 -0.11", "Ga 27 (4 O, was 5 O) 3.69 0.50 -0.05", "Ga 23 (5 O) 3.71 0.07 -0.41", "Ga 43 (5 O, was 4 O) 3.76 0.35 0.02", "Ga 21 (4 O) 3.91 -0.15 -0.24", "O 88 (Ga3, was InGa3) 3.93 -0.02 -0.36", "Ga 70 (4 O) 3.97 -0.14 0.31", "Ga 16 (5 O) 3.99 -0.31 -0.33"]}, "initial-state_shifts_in_r²SCAN_of_the_cell's_107_O": {"mean_change_from_the_perfect_film_of_the_14_within_4_Å_eV": -0.21, "greatest_eV": {"here": 0.92, "at_the_same_sites_in_the_perfect_film": 0.89}, "number_over_+0.8_eV": {"here": 3, "at_the_same_sites_in_the_perfect_film": 1}}, "rough_addition_to_the_shifts_beside_the_defect_if_it_were_alone,_with_no_background_or_free_carriers,_as_a_point_charge_in_the_film's_calculated_static_permittivity_eV": 0.43, "mean_seconds_for_one_hole_on_16_vCPUs,_with_the_last_two_starting_from_r²SCAN's_orbitals": {"the start in PBEsol": 230, "r²SCAN": 328, "LAK": 428, "HSE06": 2240}, "run_times": ["r²SCAN ground state, with core levels and field gradients, in VASP, 2 runs (179 to 180 atoms): 523 to 748 s each on 16 vCPUs (Intel Xeon).", "single points with a core hole in r²SCAN, then LAK, then HSE06, in VASP, 2 runs (179 atoms): 2,572 to 3,884 s each on 16 vCPUs (AMD EPYC, Intel Xeon).", "LAK ground state, with core levels and field gradients, in VASP (179 atoms): 664 s on 16 vCPUs (Intel Xeon).", "HSE06 ground state, with core levels and field gradients, in VASP (179 atoms): 3,097 s on 16 vCPUs (AMD EPYC)."]}